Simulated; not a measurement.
{"step": "Al(C2H5)I* → Al(C2H5)* + I*", "face": "Al₃Ti(110)", "about": "Part of a network of reactions for the thermal atomic layer deposition of Al3Ti on itself. The slab was cut from the crystal at rev-vdW-DF2's lattice (a = 3.833, c = 8.610 Å), and is 8.1 Å thick, with its lowest 57% of atoms held and Al outermost. In rev-vdW-DF2 it had the lowest surface energy of 23 endings of 9 low-index faces that aren't polar, each in its smallest cell, at chemical potentials midway between those of the film's equilibria with its two neighbouring solids. In rev-vdW-DF2's tests of this slab with Cl, CO and an adatom, a finer k-mesh than the energies' moved an energy of adsorption by up to 0.03 eV (1.9%), a wider cell (where the site was the same) by 0.007 eV (0.5%), and more held layers by 0.07 eV (4.5%), where the percentages are of those energies' mean size.", "method": "Plane-wave PAW DFT in our DFT code. rev-vdW-DF2 made the structures and vibrations, from starts that learned potentials proposed, and r²SCAN+rVV10, optB88-vdW and RPBE are single points on those structures. optB88-vdW is close kin to rev-vdW-DF2, so their agreement shows little, and RPBE has no dispersion, so it binds large fragments too weakly. A star marks what is adsorbed. Each fragment is alone in its cell on a clean face, where a film that grows is crowded and rough. Energies are electronic, with no zero-point energy unless they say so. The slab is Al66Ti18, with its lowest 48 atoms held, in a cell of 1.40 nm² by 25 Å, with a dipole correction. Its k-mesh is 2×2 shifted for structures and 3×3 shifted for energies, which are extrapolated from a Gaussian smearing of 0.2 eV. Each energy had a search for lower electronic states. rev-vdW-DF2's also tested for a magnet, and the other methods have spin only where it found one. Wavenumbers are with the slab held still, so by the reduced mass the stretch of a bond to one of its atoms is too low, by up to about half where that atom is much the lighter. Reactants and products are each at their lowest found, and apart, from runs that aren't among those timed here. Atoms count as bonded within 1.22 times the sum of their covalent radii plus 0.1 Å, and hollows of different stacking aren't told apart.", "search": "The learned potential PET-MAD began 18 scans and 40 guesses with the bonds half made, and refined the lowest, which it also tried at 24 other places. Another learned potential climbed from 32 copies of the lowest tops. DFT tried 4 of the lowest paths, and a lower one may exist. Moves between sites and conformers are taken to be faster than the step. One calculator jumped between all these structures, which is the likely cause of any warning on its trajectory's energy.", "known_errors": ["Against 15 barriers of small molecules on Ru, Rh, Ir and NiAl, derived from measurements (three are those of functionals that match molecular beams, one of them RPBE), the mean absolute error was 0.41 eV (46% of the mean size) in rev-vdW-DF2, 0.50 (55%) in r²SCAN+rVV10, 0.35 (39%) in optB88-vdW and 0.16 (18%) in RPBE. On average rev-vdW-DF2 put the 7 from the gas 0.56 eV (77%) too low, the 5 splittings on the surface 0.29 eV (31%) too low and the 3 recombinations 0.28 eV (22%) too high. In rev-vdW-DF2, 29 differences between them of over 0.2 eV (0.87 on average) were 58% off, and 86% had the right sign. So rev-vdW-DF2 missed our pass mark (0.2 eV and 25%, with differences under 50% off and 85% right in sign). RPBE met it. Trends between faces are barely tested. No measured case had a halogen, a precursor or a large ligand, or was on Mo or a silicide.", "In all 26 whole reactions that were checked against tabulated enthalpies (of metal halides, carbonyls and RuO₄), all four methods put the way from the gaseous precursor to the film too far uphill, by a mean 1.6 to 1.9 eV a molecule (47% to 57% of the mean size). Their spread doesn't show this error, and how it's shared among the steps is unknown.", "A random 162 steps were searched again on PET-MAD alone, about three times as hard and from another seed. In rev-vdW-DF2 its top was over 0.1 eV lower (about 14% of a typical barrier) in 24, and that much higher in 11. Only 10 of the lower ones were converged saddles that lead to the products, and those were at most 0.5 eV lower.", "As a test of the program alone, VASP made r²SCAN+rVV10 single points on the same structures for 1099 steps of smaller fragments without spin. Its barriers differed from our DFT code's by a mean 0.004 eV (0.6% of their mean size), and by at most 0.03."], "outcome": "The top is a saddle that was converged on DFT's forces, with a negative curvature along its mode. DFT relaxations from its two sides gave the structures before and after it. Those could stop at 0.05 eV/Å, so either may be a shelf and no true minimum.", "top_above_the_reactants_eV": {"rev-vdW-DF2": 0.05, "r²SCAN+rVV10": 0.06, "optB88-vdW": 0.06, "RPBE": 0.04, "range": "0.02 eV, of values near zero (0.01 eV without RPBE)"}, "reaction_energy_eV": {"rev-vdW-DF2": 0.14, "r²SCAN+rVV10": 0.13, "optB88-vdW": 0.15, "RPBE": 0.05, "range": "0.10 eV, 85% of their mean size (0.02 eV without RPBE)", "signs": "agree"}, "rates": {"about": "By transition-state theory, at kT/h over the highest in free energy of the top and the two sides, with no tunnelling, diffusion or count of equivalent paths. Where two fragments meet, a constant is per site, and is to be multiplied by both coverages. The adsorbate's atoms vibrate harmonically on a rigid slab, with imaginary modes and those under 50 cm⁻¹ raised to that, which understates the entropy of what is loosely bound.", "°C": [200, 300, 400], "forward": {"rev-vdW-DF2_zero_point_change_to_the_top_eV": 0.0, "rev-vdW-DF2_prefactor_over_the_top_at_300_°C_per_s": "2.1e+12", "log10_rate_constant_per_s": {"rev-vdW-DF2": [11.8, 11.9, 12.0], "r²SCAN+rVV10": [11.7, 11.8, 11.9], "optB88-vdW": [11.7, 11.8, 11.9], "RPBE": [11.9, 12.0, 12.0], "range": [0.2, 0.2, 0.1], "range_without_RPBE": [0.1, 0.1, 0.1]}}, "backward": {"rev-vdW-DF2_zero_point_change_to_the_top_eV": 0.0, "rev-vdW-DF2_prefactor_over_the_top_at_300_°C_per_s": "6.6e+11", "log10_rate_constant_per_s": {"rev-vdW-DF2": [12.8, 12.6, 12.5], "r²SCAN+rVV10": [12.6, 12.4, 12.3], "optB88-vdW": [12.8, 12.6, 12.5], "RPBE": [11.9, 11.9, 11.9], "range": [0.9, 0.7, 0.6], "range_without_RPBE": [0.2, 0.2, 0.2]}}}, "in_rev-vdW-DF2": {"apart": {"Al(C2H5)I*": "Al to 4 Al and 1 Ti; I to 1 Al", "Al(C2H5)*": "Al to 4 Al and 1 Ti", "I*": "I to 2 Al"}, "along_the_path": {"before": {"eV_against_the_top_on_the_structures_mesh": -0.04, "parting_Al1–I9_Å": 2.83, "bonded": "Al to 4 Al and 1 Ti; I to 1 Al"}, "top": {"eV_against_the_top_on_the_structures_mesh": 0.0, "parting_Al1–I9_Å": 3.22, "bonded": "Al to 4 Al and 1 Ti; I to 2 Al"}, "after": {"eV_against_the_top_on_the_structures_mesh": -0.01, "parting_Al1–I9_Å": 3.67, "bonded": "Al to 4 Al and 1 Ti; I to 2 Al"}}, "at_the_top": {"bonds_to_the_slab_Å": {"Al1–Ti(s)": [2.62], "Al1–Al(s)": [2.88, 2.9, 2.94, 2.95], "I9–Al(s)": [2.79, 3.12]}, "own_bonds_Å": {"Al1–C2": 1.98, "C2–H3": 1.11, "C2–H4": 1.1, "C2–C5": 1.54, "C5–H6": 1.1, "C5–H7": 1.1, "C5–H8": 1.1, "Al1–I9": 3.22}, "bader_charge_e": -0.61, "bader_charges_e": {"Al1": 0.76, "C2": -0.67, "H3": -0.01, "H4": -0.0, "C5": 0.03, "H6": -0.01, "H7": -0.03, "H8": -0.01, "I9": -0.67}, "work_function_eV": {"clean": 4.3, "with_it": 4.38}, "d_band_centre_of_the_bonded_atoms_when_clean_eV": 1.23, "largest_move_of_a_slab_atom_Å": 0.08, "wavenumbers_cm-1": "21i 26 50 56 81 103 123 139 181 231 276 575 604 896 929 977 1159 1207 1362 1388 1442 1454 2905 2916 2958 2974 2987", "structure_Å": "Al1 0.00 0.00 1.33; C2 -0.67 0.35 3.17; H3 -1.74 0.58 3.06; H4 -0.60 -0.58 3.76; C5 0.06 1.51 3.88; H6 -0.37 1.70 4.87; H7 -0.01 2.44 3.30; H8 1.13 1.28 4.02; I9 2.42 -1.71 2.59; Ti(s) 0.05 0.03 -1.28; Al(s) 1.44 2.20 -0.01; Al(s) -1.35 -2.16 -0.01; Al(s) -1.34 2.23 -0.05; Al(s) 1.43 -2.16 0.03; Al(s) 4.14 -2.10 0.02"}}, "notes": ["In rev-vdW-DF2, r²SCAN+rVV10, optB88-vdW the top lies below the reactants or the products, so the barrier is only the rise to the higher of those."], "run_times": ["a search for a fragment's poses with the learned potential PET-MAD (93 atoms): 525 s on 16 vCPUs (AMD EPYC).", "a search for a step's saddles with the learned potential PET-MAD (93 atoms): 814 s on 16 vCPUs (AMD EPYC).", "rev-vdW-DF2 search for a saddle and its ends in our DFT code, with the learned potential PET-MAD choosing the steps, 2 runs (93 atoms): 386 to 748 s each on 16 vCPUs (Intel Xeon).", "rev-vdW-DF2 relaxation of a slab in our DFT code (84 atoms): 22 s on 16 vCPUs (AMD EPYC).", "rev-vdW-DF2 single point on a slab in our DFT code, with a search for lower electronic states, 3 runs (84 to 93 atoms): 16 to 230 s each on 16 vCPUs (AMD EPYC).", "r²SCAN+rVV10 single point on a slab in our DFT code, with a search for lower electronic states, 2 runs (84 to 93 atoms): 87 to 130 s each on 16 vCPUs (AMD EPYC).", "optB88-vdW single point on a slab in our DFT code, with a search for lower electronic states, 2 runs (84 to 93 atoms): 23 to 74 s each on 16 vCPUs (AMD EPYC).", "RPBE single point on a slab in our DFT code, with a search for lower electronic states, 2 runs (84 to 93 atoms): 21 to 27 s each on 16 vCPUs (AMD EPYC).", "searches for saddles and their ends with a learned potential, and not DFT (93 atoms): 19 s on one shared H100.", "rev-vdW-DF2 force constants of an adsorbate by finite differences in our DFT code, 2 runs (93 atoms): 359 to 1,125 s each on 16 vCPUs (Intel Xeon)."]}